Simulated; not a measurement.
{"formula": "Rb2SiAs2", "space_group": "Ibam", "property": "surface energy and band edges", "of": {"face": "(1 3 0)", "termination": "Rb, with As at 1.24 Å and As at 2.50 Å beneath it as cut"}, "method": {"name": "r²SCAN+rVV10 on a slab, with HSE06 for the band edges that are marked so", "program": "dft", "known_error": "In our tests on ten faces, ionisation energies were on average 0.4 eV off in HSE06 and 0.8 in r²SCAN, and up to 1.1 and 1.7 too low (MgO), and seven faces' affinities 0.3 and 0.4 eV off on average, and up to 0.9 and 1.2; the surface energy is untested."}, "notes": ["The band edges are the crystal's own, and leave out the face's states in the gap.", "The cut isn't flat, but goes round some atoms.", "The cut breaks 12.2 Rb–As (3.55 to 3.67 Å) bonds per nm², for the two new faces together.", "The slab is bare and stoichiometric. A learned potential (PET-OMat) chose its cut and starting positions, from which r²SCAN+rVV10 relaxed it, with its middle held. A reconstruction may have been missed.", "The remaining notes are on the crystal's structure and ground state.", "The gap in r²SCAN+rVV10 is typically 20 to 30% too narrow, by our tests."], "caution": "Some of these results are doubtful; see the notes after them.", "values": {"surface_energy_J_per_m2": 0.3, "ionisation_energy_eV": 2.02, "electron_affinity_eV": 0.71, "ionisation_energy_hse06_eV": 2.24, "electron_affinity_hse06_eV": 0.53, "gap_at_face_eV": 1.14, "empty_surface_states_below_conduction_bottom_eV": 0.17, "tensile_surface_stress_averaged_over_directions_N_per_m": 0.2, "outer_atoms_move_out_from_slab_middle_A": {"Rb": -0.04}}, "structure": {"cell": {"a": 7.221, "b": 13.758, "c": 6.374}, "sites": [["Rb", "8j", 0.1618, 0.3549, 0], ["Si", "4a", 0, 0, 0.25], ["As", "8j", 0.162, 0.0966, 0]], "relaxed_in": "r²SCAN+rVV10", "starting_structure": "a calculated one from the Materials Project", "slab": {"atoms": 50, "thickness_A": 19.4, "surface_cell": {"a": 6.37, "b": 13.22, "gamma": 76.1}}}, "ground_state": {"method": "r²SCAN+rVV10", "program": "dft", "energy_above_hull_meV_per_atom": 0, "magnetic_order": "none"}, "notes_on_the_results": {"notes": ["The lowest of the face's empty states lies only 0.88 eV under the vacuum level, and so may reach well outside the face."]}, "run_times": {"this_property": ["The learned potential PET-OMat, first guess at the structure, which DFT may not use (10 atoms): 7 s on 4 vCPUs (AMD EPYC).", "The learned potential PET-OMat, screening and relaxations of candidate slabs, 3 runs (at most 128 atoms): from 44 s (1 face) to 2.2 min (13 faces) on 16 vCPUs, summing to 4.1 min.", "r²SCAN+rVV10 relaxation in a fixed cell, 2 runs (20 atoms, 9 k-points, cell with vacuum, 4 steps): 37 to 51 s each on 4 vCPUs (Intel Xeon).", "r²SCAN+rVV10 relaxation in a fixed cell, 4 runs (9 k-points, cell with vacuum): from 17 s (30 atoms, 2 steps) to 29 s (30 atoms, 4 steps) on 16 vCPUs, summing to 90 s.", "r²SCAN+rVV10 single point, 8 runs: from 11 s (10 atoms, 4×4×4 k-mesh) to 34 s (20 atoms, 12 k-points, cell with vacuum) on 4 vCPUs, summing to 2.8 min.", "r²SCAN+rVV10 single point, 4 runs (cell with vacuum): from 15 s (30 atoms, 12 k-points) to 24 s (30 atoms, 8 k-points) on 16 vCPUs, summing to 80 s.", "r²SCAN+rVV10 single point with band energies, 3 runs (cell with vacuum): from 16 s (30 atoms, 16 k-points, bands at 13 k-points) to 86 s (50 atoms, 8 k-points, bands at 15 k-points) on 16 vCPUs, summing to 2.4 min.", "r²SCAN+rVV10 single point with band energies, 2 runs (10 atoms, bands at 1 k-point): 11 s (32 k-points) and 13 s (48 k-points) on 4 vCPUs (Intel Xeon).", "HSE06 single point with band energies (10 atoms, 48 k-points, bands at 1 k-point): 8 s on 16 vCPUs (AMD EPYC).", "HSE06 single point, 3 runs (cell with vacuum): from 24 s (20 atoms, 4 k-points) to 38 s (30 atoms, 2 k-points) on 16 vCPUs (Intel Xeon), summing to 91 s.", "Together these used 3.2 vCPU-hours.", "These runs were for 3 cuts of its faces together."]}}